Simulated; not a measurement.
{"formula": "Y8P3Te3Se", "space_group": "R-3m", "property": "Bader charges", "method": {"name": "r²SCAN+rVV10, with Bader's analysis of the density", "program": "our DFT code", "known_error": "In our tests on over 100 crystals, our DFT code's and VASP's mean charges of an element differed by 0.01 e in the median, and by about 0.3 e at most, in perchlorates, where our DFT code's match a calculation with all the electrons."}, "notes": ["Sites are numbered by element in the order of the structure's list, and are given only where an element's atoms differ by 0.05 e or more.", "A Bader charge is not an oxidation state: in a salt it's usually smaller, and in an alloy it also counts how the atoms share the space.", "Our own script averages the atoms' charges, and gives any maximum of the density on a bond between two like atoms of a non-metal or metalloid to those atoms.", "Electrons between the atoms, as in an electride, count as an atom's unless the density has a maximum there.", "The values leave out spin–orbit coupling."], "structure": {"cell": {"a": 8.172, "c": 20.689}, "sites": [["Y", "6c", 0, 0, 0.2363], ["Y", "18h", 0.1585, 0.8415, 0.0925], ["P", "9d", 0.5, 0, 0.5], ["Te", "9e", 0.5, 0, 0], ["Se", "3b", 0, 0, 0.5]], "relaxed_in": "r²SCAN+rVV10", "starting_structure": "a calculated one from the Alexandria database"}, "values": {"mean_charges_e": {"Y": 1.59, "P": -2.21, "Te": -1.51, "Se": -1.57}, "charges_of_unlike_sites_e": {"Y1": 1.74, "Y2": 1.54}, "mean_basin_volumes_Å3": {"Y": 18.8, "P": 32.1, "Te": 40.2, "Se": 31.6}}, "ground_state": {"method": "r²SCAN+rVV10", "program": "our DFT code", "energy_above_hull_meV_per_atom": 53, "magnetic_order": "none"}, "run_times": {"this_property": ["Our DFT code, r²SCAN+rVV10 single point with Bader charges (15 atoms, 6×6×6 k-mesh): 21 s on 16 vCPUs (AMD EPYC)."]}}